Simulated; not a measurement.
{"formula": "Li2AlF5", "space_group": "Cmcm", "property": "spin–orbit splittings at the band edges", "method": {"name": "r²SCAN with spin–orbit coupling", "program": "dft", "known_error": "In our tests on 11 semiconductors with no atom heavier than tellurium, r²SCAN's split-off energies were typically 5% under the measured ones (in Carrier and Wei, arXiv:cond-mat/0403409), while its gaps are usually too narrow, and its spin splittings have had only one test against measurement (Sakano et al., arXiv:1205.3005)."}, "notes": ["The bands, and so the gap, were made self-consistent with spin–orbit coupling, with no atom moved.", "The crystal has an inversion, which with time reversal keeps every level twofold, so no band's spins are split.", "The remaining notes are on the crystal's structure and ground state.", "The gap of a halide in r²SCAN is typically 25 to 35% too narrow, by our tests."], "values": {"r²SCAN_gap_without_the_coupling_eV": 8.59, "r²SCAN_gap_with_the_coupling_eV": 8.59, "valence_top_at": "Γ", "conduction_bottom_at": "Γ", "valence_spin_splitting_meV": 0, "valence_spin_splitting_coefficient_α_eV_Å": 0, "conduction_spin_splitting_meV": 0, "conduction_spin_splitting_coefficient_α_eV_Å": 0}, "structure": {"cell": {"a": 3.602, "b": 9.882, "c": 9.649}, "sites": [["Li", "8f", 0, 0.1214, 0.0661], ["Al", "4c", 0, 0.8132, 0.25], ["F", "4c", 0, 0.2984, 0.25], ["F", "8f", 0, 0.0606, 0.6195], ["F", "8f", 0, 0.3133, 0.6129]], "relaxed_in": "r²SCAN", "starting_structure": "a calculated one from the Alexandria database"}, "ground_state": {"method": "r²SCAN", "program": "dft", "energy_above_hull_meV_per_atom": 19, "magnetic_order": "none"}, "notes_on_the_results": {"notes": ["Without the coupling, neither edge is a threefold level that lies clear of the other bands, so no split-off energy is given."]}, "run_times": {"this_property": ["r²SCAN+SOC single point with band energies (16 atoms, 80 k-points, with a search for the band edges over many further k-points): 11 s on 16 vCPUs (AMD EPYC)."]}}